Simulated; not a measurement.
{"formula": "NaSrAlH6", "space_group": "F-43m", "property": "effective masses", "method": {"name": "r²SCAN without spin–orbit coupling or phonons, as the bare bands' conductivity masses, averaged over each edge's carriers at 300 K", "program": "The DFT code and BoltzTraP2 26.3.1", "known_error": "In our tests against HSE06 with spin–orbit coupling, r²SCAN's mean masses were 8% off for the electrons of 12 semiconductors and 13% off for the holes of nine, which were mostly too light."}, "notes": ["The distance to the next band is the least at one k-point, among the states within 0.1 eV of the edge.", "The remaining notes are on the crystal's structure and ground state.", "The gap in r²SCAN is typically 20 to 30% too narrow, by our tests."], "caution": "The crystal's structure or ground state is in some doubt; see the notes after the results.", "structure": {"cell": {"a": 7.392}, "sites": [["Na", "4a", 0, 0, 0], ["Sr", "4b", 0.5, 0.5, 0.5], ["Al", "4c", 0.25, 0.25, 0.25], ["H", "24g", 0.0156, 0.25, 0.25]], "relaxed_in": "r²SCAN", "starting_structure": "a calculated one, made by putting other elements into a structure from the Materials Project or the Crystallography Open Database and relaxing it with the learned potential PET-OMat"}, "values": {"electron_mass_mₑ": 0.55, "electron_density_of_states_mass_mₑ": 1.1, "effective_density_of_conduction_states_at_300_K_per_cm3": 3e+19, "conduction_bottom_at": "X", "distance_to_the_next_conduction_band_eV": 1.83, "hole_mass_mₑ": 0.69, "hole_density_of_states_mass_mₑ": 1.5, "effective_density_of_valence_states_at_300_K_per_cm3": 4.5e+19, "valence_top_at": "X", "distance_to_the_next_valence_band_eV": 2.21}, "ground_state": {"method": "r²SCAN", "program": "dft", "energy_above_hull_meV_per_atom": 10, "magnetic_order": "none"}, "notes_on_the_results": {"notes": ["The remaining notes are on the crystal's structure and ground state.", "The crystal lies 10 meV per atom above another structure of this formula, one built by analogy with a form of NaSrAlF₆, in space group Pna2_1."]}, "run_times": {"this_property": ["r²SCAN single point with band energies, 3 runs (9 atoms, 5×5×5 k-mesh): from 5 s (bands at 29 k-points) to 11 s (bands at 68 k-points) on 4 vCPUs, summing to 26 s.", "r²SCAN single point with band energies, 2 runs (9 atoms, 5×5×5 k-mesh, bands at 320 k-points): 5 to 6 s each on 16 vCPUs (AMD EPYC).", "BoltzTraP2, band interpolation and Boltzmann transport (9 atoms, 2 bands, 143 irreducible k-points): 3 s on 4 vCPUs (Intel Xeon).", "Together these used 4.9 vCPU-minutes."]}}